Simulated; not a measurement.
{"formula": "As2S3", "space_group": "P2_1/c", "property": "the gap's shift by zero-point motion and by warming, and its slope", "method": {"name": "the gap with temperature, starting from the crystal as relaxed in r²SCAN+rVV10", "program": "VASP 6.6.1; our DFT code; the learned potential PET-OMAD", "settings": {"functional": "r2SCAN"}, "run_in": "r²SCAN", "in_general": "Second-order perturbation theory (Allen, Heine and Cardona, non-adiabatic) shifts the ground state's band edges by PBEsol's or r²SCAN's harmonic phonons, corrected for long polar waves. Thermal expansion comes from a learned potential, which relaxes the crystal itself, and its effect from the ground state's method. Anharmonicity, spin–orbit coupling and excitons are omitted. PBE's zero-point shifts mostly lie within 25% of measured ones (Miglio and others, 2020), and slopes are usually too gentle. A run that names no functional takes r²SCAN where the tool allows that for the crystal, and otherwise PBEsol. In our tests on 15 crystals, r²SCAN's zero-point shifts were 40% over measured ones at the median. PBEsol's shifts are ABINIT's or Quantum ESPRESSO 7.5's, with our own pseudopotentials. r²SCAN's are VASP's, from displaced supercells. Our scripts join the sums and work out α, the expansion, supercells' force constants and, outside ABINIT, the longest waves."}, "values": {"zero-point_shift_of_the_gap_with_r²SCAN's_phonons_in_meV": null, "shift_of_the_gap_at_300_K_from_the_static_crystal's_with_r²SCAN's_phonons_in_meV": null, "change_of_the_gap_with_temperature_near_300_K_with_r²SCAN's_phonons_in_meV/K": null, "change_of_the_gap_with_temperature_near_300_K_at_a_fixed_lattice_with_r²SCAN's_phonons_in_meV/K": -0.859, "zero-point_shift_of_the_gap_at_a_fixed_lattice_with_r²SCAN's_phonons_in_meV": -162, "shift_of_the_gap_at_300_K_at_a_fixed_lattice_with_r²SCAN's_phonons_in_meV": -335, "band_gap_at_300_K_with_r²SCAN's_phonons_in_eV": null, "Fröhlich_coupling_α_of_the_more_strongly_coupled_carrier_with_r²SCAN's_phonons": 1.0}, "structure": {"cell": {"a": 4.28, "b": 9.634, "c": 12.196, "beta": 110.06}, "sites": [["As", "4e", 0.0988, 0.3074, 0.2342], ["As", "4e", 0.3759, 0.179, 0.0129], ["S", "4e", 0.0572, 0.706, 0.1224], ["S", "4e", 0.1669, 0.1027, 0.1516], ["S", "4e", 0.3868, 0.6222, 0.9006]], "relaxed_in": "r²SCAN+rVV10", "starting_structure": "a measured one from the Crystallography Open Database"}, "notes_on_the_results": {"notes": ["The gap with temperature, by the non-adiabatic theory of Allen, Heine and Cardona in VASP, with r²SCAN's electrons and harmonic phonons in the ground state's own cell. Between the ground state's band edges this calculation has a gap of 2.12 eV.", "At a fixed lattice, zero-point motion moves the valence edge (at the zone-boundary point k = (0.5, 0, 0)) by +55 meV and the conduction edge (at a point near k = (0.07, 0.29, −0.31)) by −107, and so the gap by −162. At 300 K these are +121, −215 and −335 meV.", "For comparison, the long-range field of polar phonons alone would bind a hole by 32 meV (α = 0.98, with ⟨√m⟩² = 1.6 electron masses), and an electron by 28 meV (α = 0.85, with ⟨√m⟩² = 1.2 electron masses). That is Fröhlich's αħω, with ε∞ = 6.9, ε₀ = 9.4 and a mean polar phonon of 33 meV. The Born charges and ε∞ are by perturbation theory in our DFT code, with r²SCAN.", "The phonons' mean energy is 26 meV. The atoms' root mean square displacements along one axis at 0 and 300 K are, in pm: S 5.8 and 13.4; As 4.7 and 12.5.", "The thermal expansion is left out, since in the learned potential PET-OMAD, which relaxes the structure in place of DFT, some modes change so steeply with strain that the approximation fails by 300 K, as it does near a soft mode or in a very anharmonic crystal. Taken at face value it gives a mean linear coefficient of 33.7 × 10⁻⁶/K.", "Without the expansion there are no totals. At a fixed lattice, the gap changes by −0.859 meV/K near 300 K.", "The phonons were calculated in one supercell, of 120 atoms and with one wave vector for its electrons, and interpolated to a mesh of 24×8×6, with a correction for longer polar waves. Halving that mesh moves the shifts at 0 and 300 K by 8 and 0 meV, and the slope by 0.03 meV/K."]}, "run_times": {"this_calculation": ["Our DFT code, r²SCAN single point (20 atoms, 45 k-points): 12 s on 4 vCPUs (AMD EPYC).", "Our DFT code, r²SCAN DFPT permittivity and Born charges with their ground state (20 atoms, 45 k-points, 720-point k-mesh for the field's response in a reduced basis): 12 min on 16 vCPUs (Intel Xeon).", "The learned potential PET-OMAD, relaxation, and quasi-harmonic phonons in supercells (20-atom unit cell): 2.5 min on 16 vCPUs (AMD EPYC).", "Our DFT code, r²SCAN+rVV10 single point with band energies, 2 runs (20 atoms, 20 k-points, bands at 1 k-point): 25 to 26 s each on 4 vCPUs (Intel Xeon)."]}}